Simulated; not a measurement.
{"formula": "SrCoF6", "space_group": "R-3", "property": "phonon spectrum", "method": {"name": "harmonic phonons by finite displacements in r²SCAN+U", "program": "Our DFT code for the forces and phonopy 4.13 for the interpolation, with our own scripts for the force constants and sums", "known_error": "In our tests of r²SCAN, 11 of 136 crystals with a measured structure had an imaginary mode, and in 7 crystals whose lowest mode was at 20i to 73i cm⁻¹, VASP's lay within 9 cm⁻¹ of it."}, "notes": ["The force constants are from frozen waves at 4 distinct wavevectors, on a superlattice that is at least 10 Å across.", "The LO–TO splitting is from Born charges and ε∞ found by perturbation theory in our DFT code with PBEsol+U, on the crystal as relaxed in PBEsol+U, with a U of 3.32 eV on Co, so the longitudinal modes and the highest frequency are less sure than the rest.", "The optical frequencies at Γ are without the shift of the longitudinal modes.", "The zone's boundary is listed only where a wave doubles the cell.", "The dispersion's lines are in the reciprocal axes of the conventional cell, and run from Γ up to the wave that doubles the primitive cell. A point with * is interpolated, which is least sure for the lowest branches, and can make a real mode imaginary. At ζ = 0 the longitudinal modes have their shift for that direction. A mode with * that lies below the lowest calculated one may be the interpolation's own error.", "A negative frequency is an imaginary one.", "Wavevectors q are in the reciprocal axes of the conventional cell.", "The remaining notes are on the crystal's structure and ground state.", "In our tests on five chlorides and bromides, the gap in r²SCAN with a U was up to 1.5 eV too narrow. We have tested no fluoride, whose gap may be several eV too narrow.", "r²SCAN+U can choose the wrong magnetic order, or give one to a crystal that really has none."], "caution": "Some of these results are doubtful; see the notes after them.", "structure": {"cell": {"a": 5.166, "c": 14.229}, "sites": [["Sr", "3a", 0, 0, 0], ["Co", "3b", 0, 0, 0.5], ["F", "18f", -0.0524, 0.2522, 0.5722]], "relaxed_in": "r²SCAN+U (U = 2.3 eV on Co)", "starting_structure": "a guess, made by putting other elements into a structure that a learned potential had relaxed, and scaling its cell"}, "values": {"has_imaginary_modes": true, "most_imaginary_frequency_cm-1": -38, "most_imaginary_at": "q = (1/2, 0, 1/2)", "highest_frequency_cm-1": 690, "optical_frequencies_at_gamma_cm-1": [106, 106, 117, 128, 128, 158, 222, 222, 293, 305, 317, 317, 329, 362, 362, 493, 493, 600, 620, 627, 627], "highest_longitudinal_frequency_at_gamma_cm-1": 689, "frequencies_at_zone_boundary_cm-1": {"q = (1/2, 0, 1/2)": [-38, -20, 52, 86, 104, 120, 136, 141, 204, 223, 240, 288, 291, 309, 322, 329, 358, 371, 484, 498, 598, 618, 639, 686], "q = (0, 0, 3/2)": [-26, -26, 27, 84, 84, 127, 134, 134, 197, 233, 233, 300, 312, 315, 315, 328, 364, 364, 476, 476, 599, 640, 640, 690], "q = (0, 1/2, 1)": [-3, 50, 55, 72, 90, 135, 138, 142, 147, 235, 239, 286, 292, 310, 327, 330, 360, 361, 489, 510, 598, 621, 644, 667]}, "dispersion_cm-1": {"(ζ, 0, 0)": {"ζ = 0": [0, 0, 0, 106, 106, 117, 128, 158, 169, 222, 228, 293, 305, 317, 317, 329, 362, 370, 493, 493, 600, 620, 627, 689], "ζ = 3/8*": [-29, 33, 48, 85, 97, 118, 136, 143, 194, 226, 234, 291, 293, 310, 322, 329, 358, 369, 488, 497, 599, 618, 638, 684], "ζ = 1/2*": [-39, 29, 35, 93, 105, 114, 137, 142, 192, 227, 239, 289, 292, 309, 323, 329, 358, 368, 488, 495, 598, 623, 641, 680], "ζ = 3/4*": [-34, 28, 46, 90, 97, 111, 132, 143, 190, 228, 238, 293, 299, 312, 320, 330, 363, 365, 485, 489, 598, 636, 645, 673], "ζ = 9/8*": [8, 22, 48, 79, 93, 112, 134, 137, 192, 230, 233, 297, 307, 314, 319, 330, 363, 364, 480, 486, 599, 638, 640, 683], "ζ = 3/2": [-3, 50, 55, 72, 90, 135, 138, 142, 147, 235, 239, 286, 292, 310, 327, 330, 360, 361, 489, 510, 598, 621, 644, 667]}, "(ζ, ζ, 0)": {"ζ = 0": [0, 0, 0, 106, 106, 117, 128, 158, 169, 222, 228, 293, 305, 317, 317, 329, 362, 370, 493, 493, 600, 620, 627, 689], "ζ = 1/6*": [17, 34, 47, 79, 97, 122, 131, 143, 193, 225, 231, 291, 297, 314, 318, 331, 359, 369, 489, 496, 600, 618, 637, 685], "ζ = 1/4*": [-34, 23, 47, 93, 99, 117, 133, 144, 193, 229, 235, 289, 292, 314, 318, 331, 358, 367, 487, 497, 599, 618, 645, 678], "ζ = 7/24*": [-39, 17, 49, 94, 103, 116, 133, 142, 189, 231, 236, 287, 292, 315, 318, 331, 358, 366, 487, 499, 598, 619, 650, 673], "ζ = 1/3*": [-38, 21, 49, 92, 107, 114, 132, 142, 184, 232, 238, 286, 292, 314, 320, 331, 358, 364, 486, 502, 597, 620, 654, 666], "ζ = 1/2": [-3, 50, 55, 72, 90, 135, 138, 142, 147, 235, 239, 286, 292, 310, 327, 330, 360, 361, 489, 510, 598, 621, 644, 667]}, "(0, 0, ζ)": {"ζ = 0": [0, 0, 0, 106, 106, 128, 128, 158, 164, 222, 222, 305, 311, 317, 317, 333, 362, 362, 493, 493, 600, 627, 627, 687], "ζ = 3/8*": [22, 22, 33, 96, 96, 132, 132, 135, 182, 224, 224, 302, 313, 317, 317, 332, 362, 362, 491, 491, 600, 629, 629, 687], "ζ = 3/4*": [33, 33, 52, 81, 81, 117, 135, 135, 195, 228, 228, 299, 314, 316, 316, 331, 363, 363, 484, 484, 600, 634, 634, 689], "ζ = 9/8*": [9, 9, 41, 81, 81, 121, 135, 135, 198, 231, 231, 299, 313, 315, 315, 329, 364, 364, 479, 479, 599, 638, 638, 690], "ζ = 3/2": [-26, -26, 27, 84, 84, 127, 134, 134, 197, 233, 233, 300, 312, 315, 315, 328, 364, 364, 476, 476, 599, 640, 640, 690]}}, "density_of_states": {"bin_width_cm-1": 40, "percent_of_modes": [6, 4, 11, 9, 4, 8, 0, 14, 9, 6, 0, 0, 8, 0, 4, 5, 6, 1], "percent_imaginary": 3.5}, "mean_frequency_cm-1": null, "zero_point_energy_meV_per_atom": null, "vibrational_entropy_J_per_K_mol_atoms": null, "isochoric_heat_capacity_J_per_K_mol_atoms": null}, "ground_state": {"method": "r²SCAN+U", "program": "our DFT code", "energy_above_hull_meV_per_atom": 38, "magnetic_order": "ferromagnetic", "kind_of_order_is_decided_in_this_method": false}, "notes_on_the_results": {"notes": ["There are imaginary modes at 3 of the 4 wavevectors that were calculated. The lowest calculated mode is 38i cm⁻¹ at q = (1/2, 0, 1/2). It has 68% of its kinetic energy on F and 32% on Sr. F moves furthest. So the crystal would distort at 0 K, unless zero-point motion prevents it. Heat can make such a structure stable, which harmonic phonons can't show.", "The sums over the modes don't count as values, since they need every mode to be real. With every imaginary mode, which is 3.5% of all, taken as a real one of the same size, the sums over the zone give a mean frequency of 297 cm⁻¹, a zero-point energy of 55.2 meV per atom, and at 298 K an entropy of 27.2 and a heat capacity of 20.3 J/(K·mol of atoms). The lowest gap in the spectrum runs from 65 to 72 cm⁻¹.", "The forces are those of its calculated ferromagnetic order at 0 K.", "The remaining notes are on the crystal's structure and ground state.", "The crystal's relaxation moved far from the starting structure.", "The crystal lies 38 meV per atom above another structure of this formula, one built by analogy with a form of SrNiF₆, in space group R-3m.", "The magnetic order is undecided, since the lowest states are too close to rank with confidence.", "The gap depends on the order: in r²SCAN+U and on the same k-points, another state, with opposed spins and no net moment, has a gap that is 0.15 eV wider."]}, "run_times": {"this_property": ["Our DFT code, r²SCAN+U single point (8 atoms, 6×6×6 k-mesh, spin-polarised): 14 s on 4 vCPUs (Intel Xeon).", "Our DFT code, r²SCAN+U single point, 42 runs (spin-polarised): from 10 s (8 atoms, 6×6×6 k-mesh) to 43 s (16 atoms, 108 k-points) on 16 vCPUs, summing to 18 min.", "Our DFT code, PBEsol+U single point, 5 runs (8 atoms, spin-polarised): from 4 s (4×4×4 k-mesh, light settings) to 7 s (7×7×7 k-mesh) on 4 vCPUs (Intel Xeon), summing to 27 s.", "Our DFT code, PBEsol+U search for the lowest filling of the orbitals, 2 runs (8 atoms, 25 k-points, spin-polarised, light settings): 3 to 11 s each on 4 vCPUs (Intel Xeon).", "Our DFT code, PBEsol+U relaxation (8 atoms, 98 k-points, spin-polarised, 6 steps): 9 s on 4 vCPUs (Intel Xeon).", "Our DFT code, PBEsol+U single point with band energies, 2 runs (8 atoms, 7×7×7 k-mesh, spin-polarised): 10 s (bands at 26 k-points) and 16 s (bands at 92 k-points) on 4 vCPUs.", "Our DFT code, PBEsol+U DFPT permittivity and Born charges with their ground state (8 atoms, 5×5×5 k-mesh, further k-points of its own for the field's response, spin-polarised): 20 s on 16 vCPUs (Intel Xeon).", "phonopy, phonon spectrum and thermal properties from given force constants (8 atoms): 4 s on 4 vCPUs (Intel Xeon).", "phonopy, phonon density of states from given force constants (8 atoms): 3 s on 4 vCPUs (Intel Xeon).", "phonopy, phonon dispersion from given force constants (8 atoms): 2 s on 4 vCPUs (Intel Xeon).", "Together these used 4.9 vCPU-hours."]}}